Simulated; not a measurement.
{"material": "GaN with Gd on 8.33% of the cation sites, as a (0001) film at +1% biaxial strain", "series": ["GaN with 4 X on cation sites, in a cell of 48 formula units, as a film at +1% strain: the element X changes", "GaN with 4 Gd on cation sites, in a cell of 48 formula units, as a film: the strain changes", "GaN with n Gd on cation sites, in a cell of 48 formula units, as a film at +1% strain: the number n changes"], "method": "Plane-wave PAW DFT in our DFT code, with static nuclei, in a neutral periodic cell of 48 formula units, Ga44Gd4N48. Structures were searched with the learned potential PET-MAD, which also proposed the steps, and relaxed on r²SCAN+rVV10's forces at the k-point (¼, ¼, ¼). Values in r²SCAN, PBEsol and LDA are each relaxed again in that functional, on its own lattice, and HSE06's are single points on the r²SCAN+rVV10 structures. Energies, gaps and charges are taken on four k-points that include Γ, after a search for lower electronic states, which also tries spin in the main method, and in the others if the gap is narrow. A gap is between the last filled and the first empty level there, a defect's included. The smooth cutoff is centred at 570 eV, or 510 eV in HSE06. The film is a bulk cell with no surfaces, whose plane is held at this strain from the same composition's stress-free wurtzite phase (positive is tensile). Its height is free. The cations are in one fixed quasi-random arrangement. The 4f shell of Gd is held in the core. Coordinations are Hoppe's effective ones, with their weighted bond lengths. The layered structure is the wurtzite's own cell, relaxed with each column's mean buckling held at zero, so it needn't be a minimum. Two cells' levels are lined up by the mean electrostatic potential at their N atoms. There is no vibrational, surface or interface energy.", "known_errors": ["The checks against measurements give mean differences, for r²SCAN+rVV10 unless another method is named. Our marks were set beforehand. A value's is in brackets, and changes between compositions or stresses have to be within 50% of their size, with 80% going the right way.", "The lattice constant a, against AlScN and GaScN films: 0.8% off on 13 values (mark 1%); the changes are 31% off; 9 of 9 go the right way. This met our marks.", "The ratio c/a, against AlScN, AlBN, GaScN and ZnMgO films: 0.9% off on 20 values (mark 1.5%); the changes are 33% off; 12 of 12 go the right way. This met our marks.", "The HSE06 gap, against AlScN, AlBN, AlYN and ZnMgO films: 12% off on 13 values (mark 10%); the changes are 39% off; 7 of 8 go the right way. This missed our marks.", "The dopant's share past which rock salt is lower than wurtzite, against where it first appears in films: 33% off on 4 values (mark 25%). This missed our marks. It's 49% against 35 to 40% in AlScN, 37% against 58% in ZnMgO, and 19% against 30% in AlCrN.", "Other dopants weren't checked, nor the effects of vacancies or strain.", "VASP's r²SCAN+rVV10 differs by 1% on 7 energies (of 339 meV per formula unit on average).", "In undoped crystals, on 33 energies (of 350 meV per formula unit on average), the differences from the RPA are 3% for r²SCAN+rVV10, 5% for r²SCAN, 9% for PBEsol, 6% for LDA and 4% for HSE06.", "A doped cell's stress-free phases are searched twice, the second time harder. So a lower form may remain.", "Another quasi-random arrangement of the dopants changed 36 energies between phases by 5% on average, and 27 meV per formula unit at most."], "energy_over_the_wurtzite_phase_meV_per_formula_unit": {"layered hexagonal (held flat)": {"r²SCAN+rVV10": 467.6, "r²SCAN": 463.2, "PBEsol": 442.0, "LDA": 463.6, "HSE06": 470.0, "methods_agree_on_the_sign": "yes"}}, "lowest_of_these": {"r²SCAN+rVV10": "wurtzite", "r²SCAN": "wurtzite", "PBEsol": "wurtzite", "LDA": "wurtzite", "HSE06": "wurtzite"}, "changes": {"from": "GaN with Gd on 8.33% of the cation sites, as a (0001) film at 0% biaxial strain", "the layered hexagonal (held flat) phase's energy over the wurtzite phase's, in meV per formula unit": {"r²SCAN+rVV10": -45.7, "r²SCAN": -40.4, "PBEsol": -43.7, "LDA": -47.6, "HSE06": -41.2, "methods_agree_on_the_sign": "yes"}, "the wurtzite phase's gap, in eV": {"r²SCAN+rVV10": -0.11, "r²SCAN": -0.12, "PBEsol": -0.09, "LDA": -0.08, "HSE06": -0.15, "methods_agree_on_the_sign": "yes"}, "the wurtzite phase's last filled and first empty levels, in eV": {"HSE06": [0.08, -0.08]}}, "phases": {"wurtzite": {"search": "PET-MAD relaxed 17 starts, of which 17 kept this phase, and r²SCAN+rVV10 refined 1.", "r²SCAN+rVV10": {"a_A": 3.267, "c_A": 5.186, "c_over_a": 1.587, "mean_u": 0.3821, "least_and_most_buckling_of_a_column_A": [0.45, 0.66], "volume_per_cation_site_A3": 23.97, "by_element": {"Ga": {"coordination": 4.0, "bond_A": 1.962, "bader_charge_e": 1.65}, "Gd": {"coordination": 4.1, "bond_A": 2.241, "bader_charge_e": 1.91}, "N": {"coordination": 3.8, "bond_A": 1.97, "bader_charge_e": -1.67}}, "mean_stress_in_the_plane_GPa": 3.7}, "r²SCAN": {"a_A": 3.275, "c_A": 5.199}, "PBEsol": {"a_A": 3.272, "c_A": 5.194}, "LDA": {"a_A": 3.241, "c_A": 5.147}, "gap_eV": {"r²SCAN+rVV10": 2.18, "r²SCAN": 2.17, "PBEsol": 1.74, "LDA": 1.96, "HSE06": 3.03}}, "layered hexagonal (held flat)": {"r²SCAN+rVV10": {"a_A": 3.267, "c_A": 5.014, "c_over_a": 1.534, "mean_u": 0.5, "least_and_most_buckling_of_a_column_A": [0.0, 0.0], "volume_per_cation_site_A3": 23.18, "by_element": {"Ga": {"coordination": 3.1, "bond_A": 1.876, "bader_charge_e": 1.68}, "Gd": {"coordination": 4.3, "bond_A": 2.215, "bader_charge_e": 1.9}, "N": {"coordination": 3.0, "bond_A": 1.879, "bader_charge_e": -1.7}}, "mean_stress_in_the_plane_GPa": -12.0}, "r²SCAN": {"a_A": 3.275, "c_A": 5.081}, "PBEsol": {"a_A": 3.272, "c_A": 5.016}, "LDA": {"a_A": 3.241, "c_A": 4.956}, "gap_eV": {"r²SCAN+rVV10": 2.06, "r²SCAN": 2.03, "PBEsol": 1.6, "LDA": 1.86, "HSE06": 2.87}, "last_filled_and_first_empty_levels'_shifts_from_the_wurtzite_phase_eV": {"HSE06": [0.35, 0.2]}}}, "r²SCAN+rVV10_structure_of_the_wurtzite_phase": {"cell_A": [[9.802, 0.0, 0.0], [0.0, 11.318, 0.0], [0.0, 0.0, 10.373]], "fractional_positions": {"Ga": "0.9991 0.0024 0.0002; 0.1649 0.2506 0.9986; 0.0015 0.1668 0.2511; 0.1563 0.4143 0.2465; 0.9933 0.9996 0.5011; 0.1594 0.2520 0.5010; 0.9997 0.1673 0.7498; 0.1628 0.4190 0.7539; 0.9981 0.5007 0.0001; 0.1642 0.7495 0.0001; 0.0030 0.6675 0.2510; 0.1583 0.9155 0.2460; 0.9925 0.4979 0.5016; 0.1576 0.7543 0.5012; 0.0005 0.6653 0.7499; 0.1622 0.9161 0.7566; 0.3320 0.0003 0.0036; 0.5004 0.2467 0.0052; 0.3292 0.1730 0.2473; 0.5078 0.4064 0.2506; 0.5073 0.2437 0.4961; 0.3305 0.1598 0.7541; 0.3312 0.5017 0.0108; 0.4948 0.7532 0.9944; 0.3281 0.6806 0.2483; 0.5023 0.9207 0.2453; 0.5068 0.7540 0.5069; 0.3268 0.6706 0.7522; 0.5008 0.9172 0.7551; 0.6688 0.0005 0.9996; 0.8342 0.2487 0.0003; 0.6705 0.1633 0.2500; 0.8366 0.4094 0.2512; 0.6755 0.9971 0.5000; 0.8337 0.2485 0.5001; 0.6691 0.1584 0.7493; 0.8396 0.4156 0.7518; 0.6689 0.4946 0.0018; 0.8401 0.7540 0.9974; 0.8394 0.9212 0.2503; 0.6790 0.4993 0.5043; 0.8353 0.7505 0.5054; 0.6727 0.6703 0.7534; 0.8364 0.9174 0.7511", "Gd": "0.3333 0.9994 0.4903; 0.5000 0.4115 0.7467; 0.3286 0.5045 0.4755; 0.6664 0.6691 0.2428", "N": "0.0004 0.0054 0.1877; 0.1635 0.2514 0.1860; 0.9981 0.1635 0.4411; 0.1378 0.4071 0.4314; 0.0003 0.0019 0.6912; 0.1673 0.2507 0.6924; 0.9998 0.1672 0.9385; 0.1661 0.4178 0.9449; 0.9957 0.5019 0.1882; 0.1625 0.7505 0.1872; 0.9976 0.6628 0.4415; 0.1404 0.9102 0.4316; 0.0001 0.4993 0.6912; 0.1622 0.7535 0.6913; 0.0006 0.6654 0.9381; 0.1645 0.9166 0.9458; 0.3295 0.0034 0.1983; 0.5016 0.2427 0.1922; 0.3305 0.1915 0.4323; 0.5258 0.4069 0.4431; 0.3294 0.9942 0.7073; 0.4995 0.2214 0.6819; 0.3324 0.1671 0.9439; 0.4960 0.4157 0.9621; 0.3332 0.5022 0.2071; 0.4793 0.7638 0.1778; 0.3330 0.6998 0.4351; 0.5267 0.9089 0.4313; 0.3139 0.5107 0.6919; 0.5000 0.7501 0.6973; 0.3302 0.6663 0.9419; 0.5007 0.9202 0.9428; 0.6706 0.9995 0.1875; 0.8363 0.2457 0.1897; 0.6724 0.1610 0.4384; 0.8345 0.4128 0.4398; 0.6698 0.9943 0.6903; 0.8322 0.2491 0.6902; 0.6671 0.1668 0.9396; 0.8349 0.4142 0.9401; 0.6712 0.4786 0.1867; 0.8559 0.7627 0.1831; 0.6691 0.6651 0.4588; 0.8351 0.9139 0.4399; 0.6886 0.5093 0.6913; 0.8379 0.7532 0.6945; 0.6678 0.6669 0.9483; 0.8345 0.9191 0.9389"}}, "run_times": ["one phase's search with PET-MAD, and its r²SCAN+rVV10 relaxations in our DFT code (96 atoms): 164 s on 4 vCPUs (AMD EPYC).", "one phase's search with PET-MAD, and its r²SCAN+rVV10 relaxations in our DFT code (96 atoms): 156 s on 8 vCPUs (AMD EPYC).", "one phase's r²SCAN+rVV10 relaxations in our DFT code as a clamped film, with starts and steps from PET-MAD (96 atoms): 258 s on 8 vCPUs (Intel Xeon).", "one route's r²SCAN+rVV10 relaxations and elastic bands in our DFT code, with starts and steps from PET-MAD (96 atoms): 1,346 s on 8 vCPUs (Intel Xeon).", "r²SCAN+rVV10 single points in our DFT code, with a search for lower electronic states and Bader charges (96 atoms): 400 s on 8 vCPUs (AMD EPYC).", "the phases, bands and saddle relaxed again in r²SCAN, in our DFT code, with steps from PET-MAD (96 atoms): 648 s on 8 vCPUs (AMD EPYC).", "r²SCAN single points in our DFT code, with a search for lower electronic states (96 atoms): 274 s on 8 vCPUs (AMD EPYC).", "the phases, bands and saddle relaxed again in PBEsol, in our DFT code, with steps from PET-MAD (96 atoms): 753 s on 8 vCPUs (AMD EPYC).", "PBEsol single points in our DFT code, with a search for lower electronic states (96 atoms): 133 s on 8 vCPUs (AMD EPYC).", "the phases, bands and saddle relaxed again in LDA, in our DFT code, with steps from PET-MAD (96 atoms): 875 s on 8 vCPUs (AMD EPYC).", "LDA single points in our DFT code, with a search for lower electronic states (96 atoms): 196 s on 8 vCPUs (Intel Xeon).", "HSE06 single points in our DFT code, with a search for lower electronic states (96 atoms): 31 s on one H100."]}